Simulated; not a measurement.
{"formula": "K3Mn2O8", "space_group": "R-3m", "property": "optical response and colour of a metal", "method": {"name": "r²SCAN+U (U = 1.7 eV on Mn)", "program": "dft", "known_error": "In our tests on 21 metals, its reflectance near 633 nm missed the measured one by 4 percentage points in the median, but by 19 to 28 in copper, TiN and AuAl₂, and in an earlier test by 38 in VN."}, "notes": ["The spectrum is that of independent particles, without local fields or spin–orbit coupling. The free electrons' damping isn't calculated, but taken as 0.1 eV. The transitions between bands are smeared by 0.1 eV, and their lifetimes, which would smooth peaks and dips, are left out.", "A reflectance is a flat surface's at normal incidence, and the colour is that of its mirror reflection in daylight. They and ε are means over polarisations. The film is free-standing and has that mean ε, and the sunlight is AM1.5G. The sphere is far smaller than the wavelength, and a value for a range is a mean over photon energy. The dip is the lowest clear local minimum from 390 to 750 nm, and its place is only rough.", "These are the figures of the magnetic order that is given, and can change much with that order. The plasma energy and colour can be far off if the moments are false. Its magnetic order, with its orbitals, has less symmetry than the structure, and so adds to any difference between polarisations. Domains, or warmth, would average that part out.", "The remaining notes are on the crystal's structure and ground state.", "r²SCAN+U can choose the wrong magnetic order, or give one to a crystal that really has none."], "caution": "Some of these results are doubtful; see the notes after them.", "structure": {"cell": {"a": 5.724, "c": 21.168}, "sites": [["K", "3a", 0, 0, 0], ["K", "6c", 0, 0, 0.2036], ["Mn", "6c", 0, 0, 0.4077], ["O", "6c", 0, 0, 0.3316], ["O", "18h", 0.1536, 0.8464, 0.5663]], "relaxed_in": "r²SCAN+U (U = 1.7 eV on Mn)", "starting_structure": "a calculated one from the Materials Project"}, "values": {"unscreened_plasma_energy_of_free_electrons_eV": null, "polarisation_of_plasmon_and_onset": "none, as they are those of the mean ε", "lowest_plasmon_eV": null, "interband_onset_eV": null, "reflectance_percent": {"450 nm": 15, "550 nm": 24, "633 nm": 19, "650 nm": 18}, "permittivity_at_633_nm": {"ε1": 6.5, "ε2": 0.26}, "dip_in_reflectance": {"wavelength_nm": 460, "reflectance_percent": 15}, "interband_ε2": {"0.5 eV": 1.2, "0.75 eV": 0.16, "1 eV": 0.0, "1.25 eV": 0.0, "1.5 eV": 0.0, "2 eV": 0.4, "3 eV": 2.5, "5 eV": 3.5}, "colour_CIELAB": {"L*": 53, "a*": -4, "b*": 10, "C*": 11}, "sunlight_absorbed_by_an_opaque_piece_percent": 84, "daylight_through_a_10_nm_film_percent": 71, "width_of_hyperbolic_range_eV": null, "absorption_of_a_small_sphere_in_water_um2_per_um3": {"400 to 700 nm": 7.3, "700 to 1350 nm": 0.02}, "mean_interband_ε2_from_800_to_2500_nm": 0.17}, "ground_state": {"method": "r²SCAN+U", "program": "dft", "energy_above_hull_meV_per_atom": 41, "magnetic_order": "ferromagnetic", "kind_of_order_is_decided_in_this_method": false}, "notes_on_the_results": {"notes": ["In this method it is a semimetal, whose few free carriers depend on how the Fermi level is smeared. Their plasma energy comes out about 0.4 eV (0.4 across c and 0.5 along c), which is too rough to count as a value, and the plasmon gets none either.", "Up to 8 eV, the mean ε₂ of the transitions between bands has local peaks of 4.3 at 2.3 eV, 3.0 at 3.5 eV, 5.2 at 4.8 eV and 6.3 at 6.7 eV. It is already over 1 at 0.3 eV, the lowest energy that is looked at, so no onset is given. But it falls under 1 higher up. Counting only energies below 5 eV, it stays there longest from 0.55 eV, and that stretch ends at 2.08 eV.", "Between 0.5 and 5 eV, a small sphere of it in water absorbs with its most prominent peak at 0.50 eV, where its cross-section for each volume is 23 μm² per μm³ and ε is −3.4 + 0.78i for the polarisation that absorbs most. By 5 eV that cross-section has risen further, to 59. The sphere's plasmon needs ε₁ near −3.5 and a small ε₂.", "From 0.3 eV, the lowest energy that is looked at, to 0.60 eV the crystal is hyperbolic: ε₁ is negative for one polarisation and positive for another, and in both larger in size than ε₂. The loss matters least at 0.52 eV, where ε is 3.3 + 1.6i across c and −2.5 + 0.57i along c. Its upper end is set by the negative ε₁, and just beyond it ε is −0.17 + 0.24i along c.", "The order of its spins splits polarisations that the structure makes alike, so its contrast between polarisations and any hyperbolic range may owe something to that order, and aren't given as values.", "The remaining notes are on the crystal's structure and ground state.", "The magnetic order is undecided, since the lowest states are too close to rank with confidence.", "In its magnetic order, a distortion strains the crystal by up to 0.2%, which is averaged out in the structure that is given.", "The crystal comes out as a metal with its U, which suits insulators: a U favours moments, and an order of charges or orbitals that would open a gap can be missed."]}, "run_times": {"this_property": ["r²SCAN+U single point with independent-particle optics (13 atoms, 480 k-points, 71 empty bands, spin-polarised): 2.0 h on 16 vCPUs (AMD EPYC)."]}}